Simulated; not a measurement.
{"material": "amorphous Zr₈₈Y₁₂ oxynitride with 23% N", "nominal_atomic_percent": {"N": 14.61, "O": 48.9, "Y": 4.38, "Zr": 32.12}, "how_its_cells_were_made": "The learned potential PET-MAD-S 1.6 cooled 6 melts of about 98 atoms (starting temperature 3500 to 4200 K) at 92 to 270 K/ps, with its pressure corrected to DFT's, to 45% of their starting temperature, and then to 300 K in a few ps. VASP, in r²SCAN+rVV10 without spin, then relaxed each glass's atoms and volume at 0 K. Springs kept the hot anions from pairing. So fast a quench leaves more disorder than a real glass has, and the composition may really crystallise or unmix.", "cell": "Number 6 of 6. One cell's values scatter about the glass's.", "atoms_in_the_cell": {"N": 14, "O": 47, "Y": 4, "Zr": 31}, "structure": {"method": "A learned potential's quench, last relaxed in r²SCAN+rVV10 by our DFT code.", "cubic_cell_side_angstrom": 10.808, "positions_angstrom": {"N": [[3.56, 9.45, 8.81], [8.06, 10.56, 5.27], [0.45, 0.02, 7.31], [7.01, 7.31, 0.46], [4.59, 7.75, 3.22], [6.58, 9.95, 10.76], [7.93, 1.87, 7.94], [4.19, 7.37, 0.55], [7.49, 4.67, 9.36], [8.76, 9.84, 7.87], [10.03, 7.87, 10.26], [0.7, 8.1, 7.48], [8.8, 4.33, 3.39], [10.44, 5.46, 5.67]], "O": [[10.28, 1.51, 4.92], [4.5, 0.05, 3.01], [5.74, 4.23, 5.08], [3.83, 4.35, 10.35], [9.02, 8.13, 2.88], [8.73, 7.59, 5.68], [1.94, 6.26, 9.39], [1.53, 7.66, 4.54], [3.31, 5.36, 4.33], [3.52, 1.15, 7.98], [9.79, 1.89, 2.25], [5.17, 1.65, 5.77], [9.63, 5.41, 0.66], [1.95, 9.78, 3.03], [10.59, 9.7, 4.54], [10.74, 6.3, 3.0], [5.58, 9.73, 5.41], [7.71, 2.36, 4.91], [3.25, 8.74, 6.24], [5.61, 4.44, 1.64], [5.25, 3.98, 7.8], [1.79, 1.5, 1.56], [0.55, 3.76, 3.79], [1.51, 7.78, 1.37], [6.89, 6.06, 3.42], [6.92, 1.73, 10.66], [1.79, 2.41, 9.17], [5.04, 6.96, 8.68], [3.38, 2.71, 3.46], [9.29, 10.75, 10.33], [7.46, 10.69, 2.58], [10.12, 5.34, 8.71], [1.28, 4.66, 1.19], [5.99, 7.15, 6.09], [4.05, 10.11, 0.54], [1.13, 10.59, 10.18], [10.36, 2.72, 7.19], [2.36, 3.46, 6.43], [10.03, 2.79, 10.62], [6.11, 10.02, 7.97], [7.99, 4.48, 6.63], [2.47, 0.46, 5.49], [10.3, 10.17, 1.92], [4.29, 1.8, 0.19], [3.26, 6.11, 6.85], [6.13, 2.05, 2.77], [7.95, 7.11, 8.11]], "Y": [[8.38, 9.15, 1.02], [3.07, 3.43, 1.3], [5.81, 3.56, 10.29], [2.95, 4.44, 8.48]], "Zr": [[3.02, 0.48, 9.89], [9.35, 0.29, 3.56], [5.63, 6.54, 1.76], [9.92, 6.7, 7.2], [1.24, 9.47, 5.87], [8.77, 6.46, 3.97], [9.33, 0.73, 6.7], [6.69, 2.9, 6.66], [4.34, 10.4, 6.99], [2.75, 7.62, 8.1], [2.7, 0.76, 3.41], [9.7, 3.52, 5.13], [10.75, 1.01, 0.62], [7.5, 0.21, 9.27], [6.31, 0.53, 4.32], [8.41, 6.4, 10.13], [3.87, 3.55, 5.14], [5.76, 0.61, 1.17], [4.22, 7.21, 5.1], [7.35, 8.98, 6.46], [1.22, 5.61, 4.42], [5.2, 8.52, 10.07], [6.78, 3.88, 3.35], [1.51, 1.79, 7.3], [0.66, 6.42, 0.13], [10.27, 3.93, 1.92], [0.31, 8.42, 2.94], [9.18, 3.52, 8.88], [10.53, 9.5, 8.96], [6.37, 5.85, 7.67], [3.39, 8.68, 1.88]]}}, "density": {"method": "The volume that VASP's r²SCAN+rVV10 gave after the learned potential's quench.", "known_error": "It was 4% from the measured density (root mean square) in 45 oxide glasses and dense films.", "g_per_cm3": 5.43}, "thermal_conductivity": {"method": "Calculated by the harmonic theory of Allen and Feldman, in r²SCAN+rVV10 without spin, by our plane-wave PAW DFT code. That relaxed the cell's atoms again at its volume, to 0.003 eV/Å, and found its force constants by perturbation theory, at 500 eV and Γ. They were interpolated to 4×4×4 wavevectors, with the long-ranged forces of the Born charges. A mode's diffusivity sums its couplings to the others by the heat flux, and we gave that sum's delta function a Gaussian's standard deviation of 1.2 meV, which is four spacings of the lower half of the modes. The modes have Bose–Einstein statistics, and the structure is frozen at every temperature. Anharmonicity, the long free paths of sound waves, any electrons' heat and a film's interfaces are left out.", "known_error": "It usually reads low, and it failed its check on films. For about 55 bulk oxide glasses at room temperature, it gave a median 0.8 of the measured value, and 0.65 to 1.1 for eight in ten. About a quarter of those were measured as diffusivities, which we multiplied by our own heat capacities. For 19 oxide and nitride films the median was 0.8 too, but that range was 0.5 to 1.6, and it predicted the changes between one laboratory's films no better than assuming none. In–Zn and In–Ga–Zn oxides read 0.45 to 0.75, and no oxide of Hf or Zr could be checked. Other temperatures are nearly unchecked, and the cold values can be much lower still, as Si₃N₄'s was at 100 K.", "at_300_k_w_per_m_k": 0.993, "along_x_y_and_z_at_300_k_w_per_m_k": [0.936, 0.994, 1.05], "by_temperature_w_per_m_k": {"100 K": 0.501, "150 K": 0.697, "200 K": 0.834, "250 K": 0.928, "300 K": 0.993, "400 K": 1.07, "500 K": 1.12, "600 K": 1.14}}, "dielectric_response": {"method": "Perturbation theory in r²SCAN+rVV10 by our DFT code, on a shifted 2×2×2 mesh, with the ions' part from the harmonic modes at Γ. One soft mode can dominate that part in a cell.", "known_error": "These weren't themselves checked against measurements. In 356 oxide cells both constants were a median 2% above those of a method in VASP, whose static constant erred by about 25% against measured oxides. That one was 1.6 to 1.8 times too high for five of nine films with much La or Zr, and only 0.4 to 0.6 of the four highest measured constants, those of Nb₂O₅, SrTa₂O₆, LaLuO₃ and a bismuth borate.", "electronic_dielectric_constant": 5.27, "static_dielectric_constant": 24.2, "mean_born_charges_e": {"N": -3.28, "O": -2.66, "Y": 4.02, "Zr": 5.0}}, "notes_on_the_results": {"remarks": ["4 of the 6 melts showed Bragg peaks at first, and ended amorphous only when cooled again, faster."]}, "run_times": ["r²SCAN+rVV10 relaxation, perturbation theory with a field and Allen–Feldman sums in our DFT code (96 atoms): 698 s on 16 vCPUs (AMD EPYC)."]}